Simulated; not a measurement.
{"formula": "Ca2LaBiN", "space_group": "P4/mmm", "property": "plasma frequency and Fermi velocity", "method": {"name": "r²SCAN+rVV10", "program": "The DFT code and BoltzTraP2 26.3.1", "known_error": "In our tests on 28 metals, its plasma frequencies missed the measured ones by 13% in the median and were mostly too high, most of all in the magnets Fe and FeSn, at 1.7 and 2.6 times the measured."}, "notes": ["BoltzTraP2 interpolated the bands from 168 irreducible k-points. The sums over the Fermi surface are at 300 K, without spin–orbit coupling. The plasma frequency is Drude's, unscreened. All electrons are taken to have one mean free path λ, which isn't calculated. Correlations that make electrons heavier are left out."], "structure": {"cell": {"a": 4.929, "c": 5.022}, "sites": [["Ca", "2e", 0, 0.5, 0.5], ["La", "1a", 0, 0, 0], ["Bi", "1c", 0.5, 0.5, 0], ["N", "1b", 0, 0, 0.5]], "relaxed_in": "r²SCAN+rVV10", "starting_structure": "a calculated one from the Alexandria database"}, "values": {"plasma_frequency_eV": 3.35, "rms_fermi_velocity_1e5_m_per_s": 4.77, "resistivity_times_mean_free_path_1e-16_ohm_m2": 22.1, "lowest_plasma_frequency_eV": 3.16, "highest_plasma_frequency_eV": 3.45, "resistivity_times_mean_free_path_along_best_axis_1e-16_ohm_m2": 21.2, "resistivity_times_mean_free_path_along_worst_axis_1e-16_ohm_m2": 24.3}, "ground_state": {"method": "r²SCAN+rVV10", "program": "dft", "energy_above_hull_meV_per_atom": 59, "magnetic_order": "none"}, "notes_on_the_results": {"notes": ["The plasma frequency is 3.45 eV in the ab plane and 3.16 along c, with a root mean square of 3.35. On their own k-mesh, these sums have 0.46 states per eV and atom at the Fermi level.", "The resistivity times λ is 21.2 × 10⁻¹⁶ Ω m² in the ab plane and 24.3 along c, with a harmonic mean of 22.1."]}, "run_times": {"this_property": ["r²SCAN+rVV10 single point with band energies, 2 runs (5 atoms, 360 k-points): 10 s (bands at 70 k-points) and 12 s (bands at 168 k-points) on 4 vCPUs (AMD EPYC).", "r²SCAN+rVV10 single point with band energies (5 atoms, 360 k-points, bands at 320 k-points): 7 s on 16 vCPUs (AMD EPYC).", "BoltzTraP2, band interpolation and Boltzmann transport, 2 runs (5 atoms, 6 bands): 5 s (70 irreducible k-points) and 5 s (168 irreducible k-points) on 4 vCPUs (Intel Xeon).", "Together these used 4.0 vCPU-minutes."]}}